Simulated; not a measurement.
{"property": "core-level binding energies and their shifts (XPS)", "surface": "amorphous Al₂O₃ with 7.2 OH per nm²", "species": "HNEtMe (ethylmethylamine), adsorbed whole. Its N is bonded to 1 Al of the surface.", "structure_from": "r²SCAN+rVV10 in our DFT code relaxed it, after a search with a learned potential. It's the lowest structure found in which the adsorbate stays whole, and its reactions, which may lead lower, weren't searched for. In that functional it lies at -1.50 eV from the clean slab and the free adsorbate.", "series": ["Core levels after adsorption of the secondary amines on amorphous Al₂O₃ with 7.2 OH per nm², changing the alkyl groups", "Core levels after adsorption of HNEtMe on hydroxylated amorphous oxides, changing the oxide"], "slab": "The slab was cut from a glass that the learned potential PET-MAD-S 1.6 quenched from the melt, and that r²SCAN+rVV10 relaxed to zero stress. Its lower part is held, and carries three split water molecules. That potential placed the water, and annealed the slab, and r²SCAN+rVV10 then chose among several forms. Here its cell has 36 Al, 61 O, 23 H, 3 C and N in all, on 1.11 nm², which makes 0.90 of the added species per nm². This is one patch of 1.1 nm² of one glass, whose sites differ from each other and from other patches'. The clean face is metastable, as a rearranged form of a slab of 111 atoms lies about 1.0 eV lower in r²SCAN+rVV10.", "definition": "A binding energy is the energy that takes one electron out of that atom's core shell, with the other electrons relaxed and the nuclei held, as in the main line of an X-ray photoelectron spectrum (XPS). It counts from the clean face's vacuum level, with the substrate's own lines held where they are on the clean face, as spectra are aligned in practice. A measured spectrum counts from the sample's Fermi level, and so lies several eV lower, so it's the distances between the lines here, the substrate's included, that compare with one. A shift is this line less the other, so that a positive one is a higher binding energy. Its initial-state part is the change in the depth of the shell's Kohn–Sham level without a hole, and its final-state part is the rest, which is negative where the hole is better screened. Satellites, multiplets and vibrations are left out.", "method": "Plane-wave PAW DFT in VASP 6.6.1, in r²SCAN, HSE06 and PBEsol, all on that one structure, with a cutoff of 450 eV, real-space projectors, Gaussian smearing of 0.05 eV, the Γ point, and the Coulomb kernel cut off across the vacuum. The PAW files are Al_GW, O, H, C and N_GW. Each energy is the difference of two self-consistent total energies, with and without the hole (ΔSCF). The hole is spherical and has no spin, and the rest of the core is frozen. The runs have no spin. The electron leaves the slab. Our own classical correction turns the thin slab, with a hole in every cell, into a thick solid with one hole. It treats the hole as a charge in a layered dielectric (after Komsa and Pasquarello, Phys. Rev. Lett. 110, 095505, 2013), whose permittivity is the slab's own answer to a field in r²SCAN. With a hole the bands' fillings are held, with few or no empty bands, so VASP's warnings of too few bands and of their order are expected. The energy is minimised until a step gains under 3 meV, or for at most 16 steps (twice, if those still gain over 30), in PBEsol from the ground state's orbitals, and then in each other functional from the last one's. That aims at the state which grows out of the ground state, though where the hole pulls an empty level down, electrons can drift into it. Charges are Bader's, from critic2, and count the hole's own. They're only a rough guide to a shift, since a hole makes its atom's basin swell, and the border between two atoms of one element moves easily. So a species' gain of Bader electrons overstates what the hole draws from the slab, most of all where its atom is bonded to the surface. A bond here is a distance within about 0.4 Å of the sum of two covalent radii.", "scale": "The calculation gives only differences, so each functional is made to match one measured line of each element, which no shift depends on: N 1s at 405.52 eV in NH3 gas (as given by Jana and Herbert, 2023); C 1s at 290.84 eV in CH4 gas (as given by Wang and Chong, 2025); Al 2p3/2 at 72.7 eV from the Fermi level in aluminium (as given by Preobrajenski et al., 2021), with HSE06 made to match r²SCAN on AlCl3 gas instead; O 1s at 539.9 eV in H2O gas (as given by Ozaki et al., 2016). ", "known_errors": "Our lab check was on OH, water and small molecules on oxides, half of them on TiO₂. r²SCAN missed 14 measured shifts between two lines of one element in one sample by 0.30 eV on average, or 11% of their mean size (HSE06 by 0.31 eV and PBEsol by 0.29 eV), and by 1.1 at most, and had the right sign in 14 of the 14 of 0.2 eV or more. It missed 4 distances between lines of unlike elements by 0.34 eV on average, or 0.16% (HSE06 by 0.26 eV and PBEsol by 0.53 eV), and by 0.5 at most. That met our own marks. The scale of Al is set in a metallic crystal, and carries over to other materials less well. On such scales r²SCAN's binding energies of gases were off from measurements by -0.1 to +0.1 eV for Sn, -1.2 to -0.3 eV for Ti, -1.1 to -0.3 eV for Cr, +0.3 to +0.4 eV for Fe and +0.2 to +0.9 eV for Co (at most 0.3%), and no other element was tested. A distance between such a line and another element's has that error too, and shifts between like compounds should be surer. On the molecules by which we chose the PAW files, r²SCAN's shifts differed on average from those of all-electron PySCF, whose whole core relaxes, by 0.04 eV for N (1%; 8 molecules; 0.02 eV in the final-state part alone), 0.05 eV for C (1%; 10 molecules; 0.03 eV in the final-state part alone), 0.15 eV for Al (6%; 6 molecules; 0.09 eV in the final-state part alone) and 0.03 eV for O (2%; 8 molecules; 0.05 eV in the final-state part alone). In tests on a few insulators and semiconductors, a line moved by 0.03 eV on average and 0.16 at most with the holes twice as far apart, at the same coverage (21 holes, in PBEsol); by 0.03 eV on average and 0.10 at most with a thicker slab (9 holes, in PBEsol); by 0.01 eV on average and 0.08 at most with a finer k-mesh (15 holes, in PBEsol); by 0.03 eV on average and 0.13 at most with a cutoff of 600 eV and exact projectors (9 holes, in r²SCAN). Between our thin slabs of one compound, the distance of the substrate's own lines from each other varies by up to about 0.4 eV (0.7 in SrTiO₃). No shift of a surface species from a free molecule was checked against measurements, and such a one also has the error of the face's vacuum level. The lines are for this coverage, and include the field of the species in the other cells. In three PBEsol tests outside metals, a quarter of the coverage moved a line by 0.14 to 0.37 eV, or 14 to 27% of the species' change to the vacuum level. A line also depends on its structure: bonds 0.02 Å shorter moved one molecule's Hf 4f by 0.22 eV.", "substrate": {"about": "Its own lines are of a hole on one atom near the clean slab's middle, which is only 5 Å under its outermost atoms, moved by their initial-state shifts to the mean of that element's atoms there.", "binding_energy_eV": {"Al 2p3/2": {"r²SCAN": 79.2, "HSE06": 79.16, "PBEsol": 78.93}, "O 1s": {"r²SCAN": 536.03, "HSE06": 535.99, "PBEsol": 536.04}}, "standard_deviation_of_those_atoms'_levels_in_r²SCAN_eV": {"Al": 0.38, "O": 0.44}, "electronic_permittivity_in_the_slab's_middle_in_r²SCAN": 2.8, "change_of_the_vacuum_level_from_the_clean_face's_in_r²SCAN_eV": -0.6}, "lines": [{"line": "N 1s", "atom": "N1", "which_is": "N in HNEtMe, bonded to H and 2 C, and to Al of the surface", "atoms_like_it_with_itself": 1, "bond_lengths_ang": {"H": [1.02], "C": [1.48, 1.49], "surface Al": [2.04]}, "height_over_the_clean_face's_outermost_heavy_atom_ang": 0.0, "binding_energy_eV": {"r²SCAN": 405.59, "HSE06": 405.69, "PBEsol": 405.62}, "shifts": [{"from": "free HNEtMe's N bonded to H and 2 C", "eV": {"r²SCAN": 0.95, "HSE06": 1.03, "PBEsol": 0.88}, "initial-state_part_in_r²SCAN_eV": 2.09, "final-state_part_in_r²SCAN_eV": -1.14}], "in_r²SCAN": {"bader_charge_without_and_with_the_hole_e": [-1.27, -1.22], "species'_gain_of_bader_electrons_with_the_hole": 0.11, "correction_for_the_hole's_images_already_included_eV": 3.05}}, {"line": "C 1s", "atom": "C2", "which_is": "C in HNEtMe, bonded to 3 H and N", "atoms_like_it_with_itself": 1, "bond_lengths_ang": {"H": [1.09, 1.09, 1.09], "N": [1.48]}, "height_over_the_clean_face's_outermost_heavy_atom_ang": 0.5, "binding_energy_eV": {"r²SCAN": 291.36, "HSE06": 291.41, "PBEsol": 291.26}, "shifts": [{"from": "free HNEtMe's C bonded to 3 H and N", "eV": {"r²SCAN": 0.05, "HSE06": 0.08, "PBEsol": -0.05}, "initial-state_part_in_r²SCAN_eV": 1.06, "final-state_part_in_r²SCAN_eV": -1.01}], "in_r²SCAN": {"bader_charge_without_and_with_the_hole_e": [0.27, -0.78], "species'_gain_of_bader_electrons_with_the_hole": 0.09, "correction_for_the_hole's_images_already_included_eV": 3.07}}, {"line": "C 1s", "atom": "C3", "which_is": "C in HNEtMe, bonded to 2 H, N and C", "atoms_like_it_with_itself": 1, "bond_lengths_ang": {"H": [1.09, 1.09], "N": [1.49], "C": [1.52]}, "height_over_the_clean_face's_outermost_heavy_atom_ang": 1.0, "binding_energy_eV": {"r²SCAN": 291.24, "HSE06": 291.31, "PBEsol": 291.2}, "shifts": [{"from": "free HNEtMe's C bonded to 2 H, N and C", "eV": {"r²SCAN": -0.08, "HSE06": -0.04, "PBEsol": -0.17}, "initial-state_part_in_r²SCAN_eV": 0.86, "final-state_part_in_r²SCAN_eV": -0.94}], "in_r²SCAN": {"bader_charge_without_and_with_the_hole_e": [0.34, -0.78], "species'_gain_of_bader_electrons_with_the_hole": 0.09, "correction_for_the_hole's_images_already_included_eV": 3.15}}, {"line": "C 1s", "atom": "C4", "which_is": "C in HNEtMe, bonded to 3 H and C", "atoms_like_it_with_itself": 1, "bond_lengths_ang": {"H": [1.09, 1.09, 1.09], "C": [1.52]}, "height_over_the_clean_face's_outermost_heavy_atom_ang": 2.2, "binding_energy_eV": {"r²SCAN": 290.62, "HSE06": 290.66, "PBEsol": 290.58}, "shifts": [{"from": "free HNEtMe's C bonded to 3 H and C", "eV": {"r²SCAN": 0.03, "HSE06": 0.06, "PBEsol": -0.05}, "initial-state_part_in_r²SCAN_eV": 0.81, "final-state_part_in_r²SCAN_eV": -0.78}], "in_r²SCAN": {"bader_charge_without_and_with_the_hole_e": [0.0, -1.1], "species'_gain_of_bader_electrons_with_the_hole": 0.07, "correction_for_the_hole's_images_already_included_eV": 3.3}}, {"line": "Al 2p3/2", "atom": "Al5", "which_is": "surface Al bonded to 5 O, and to N of the species", "atoms_like_it_with_itself": 1, "bond_lengths_ang": {"O": [1.83, 1.87, 1.91, 1.96, 2.15], "species N": [2.04]}, "height_over_the_clean_face's_outermost_heavy_atom_ang": -1.9, "binding_energy_eV": {"r²SCAN": 79.66, "HSE06": 79.63, "PBEsol": 79.36}, "shifts": [{"from": "the substrate's own line", "eV": {"r²SCAN": 0.46, "HSE06": 0.47, "PBEsol": 0.43}, "initial-state_part_in_r²SCAN_eV": 0.41, "final-state_part_in_r²SCAN_eV": 0.05}], "in_r²SCAN": {"bader_charge_without_and_with_the_hole_e": [2.51, 2.93], "correction_for_the_hole's_images_already_included_eV": 2.79}}], "agreement_of_the_functionals": {"shifts_whose_sign_they_agree_on": 2, "shifts_whose_sign_they_disagree_on": 0, "other_shifts_within_0.1_eV_of_zero_in_one_or_more": 3, "their_mean_span": "0.12 eV, or 37% of the shifts' mean size"}, "clean_face's_top_atoms'_binding_energies_in_r²SCAN_eV": ["Al bonded to 5 O, 1.4 Å deep: 79.40", "Al bonded to 5 O, 3.2 Å deep: 79.84", "Al bonded to 6 O, 2.8 Å deep: 79.67", "Al bonded to 4 O, 3.0 Å deep: 79.31"], "structure": {"about": "In Å, with z along the outward normal. The atoms with lines are numbered, and the rest of the species and the slab's nearest atoms follow.", "cell_ang": [[10.363, 0.0, 0.0], [-0.074, 10.699, 0.0], [0.0, 0.0, 25.0]], "atoms": ["N1 0.00 0.00 0.00", "C2 -0.91 1.08 0.45", "C3 1.12 -0.22 0.97", "C4 0.71 -1.09 2.14", "Al5 0.62 0.16 -1.94", "H 1.54 -1.20 2.83", "H 0.45 -2.10 1.79", "H -0.14 -0.68 2.69", "H 1.45 0.77 1.29", "H 1.94 -0.68 0.43", "H -0.54 -0.86 -0.03", "H -0.41 2.04 0.33", "H -1.81 1.08 -0.16", "H -1.19 0.94 1.50", "O 1.67 -1.35 -1.95", "O 1.97 1.34 -1.40", "O -0.96 -0.79 -2.43", "O -0.49 1.67 -2.49", "O 1.63 0.46 -3.81", "H 1.72 2.20 -1.00", "O 3.08 -3.02 -0.01", "H -4.09 2.39 -0.06", "Al -1.83 0.65 -3.03", "H 3.94 -2.59 0.05", "O 1.51 3.96 -0.52", "Al 2.62 -1.12 -3.53", "O -3.47 1.07 -2.47", "Al 2.98 1.53 -2.92", "H -0.28 -3.60 -0.96", "O -3.93 3.11 -0.66", "Al 2.20 -2.99 -1.49", "Al -0.94 -2.12 -3.60", "Al 0.10 2.99 -3.46", "H 2.01 4.26 0.23", "O 0.62 -3.93 -0.99", "O 0.71 -2.35 -4.15", "O 3.93 0.00 -2.82", "O 1.84 3.17 -3.38"]}, "run_times": ["the ground state of a slab in VASP, in PBEsol and then r²SCAN and then HSE06, with its answer to a field (124 atoms): 743 s on 16 vCPUs (AMD EPYC).", "a core hole of a slab in VASP, in PBEsol and then r²SCAN and then HSE06, 5 runs (124 atoms): 343 to 470 s each on 16 vCPUs (AMD EPYC)."]}